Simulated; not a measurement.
{"formula": "Rb2WClF6", "space_group": "P1", "property": "effective masses", "method": {"name": "r²SCAN+U without spin–orbit coupling or phonons, as the bare bands' conductivity masses, averaged over each edge's carriers at 300 K", "program": "The DFT code and BoltzTraP2 26.3.1"}, "notes": ["A carrier's mass is the harmonic mean over directions.", "The distance to the next band is the least at one k-point, among the states within 0.1 eV of the edge.", "A density-of-states mass is that of one band with both spins which would hold as many carriers.", "Spin–orbit coupling on its heavy atoms can change the masses markedly.", "The moments are held in their order, which a real crystal may have lost at 300 K. Another order, even of nearly the same energy, can halve or double a heavy mass.", "Values are capped at 50 mₑ. A heavier mass is only rough, and the interpolation's noise can make it far too light.", "These masses can depend strongly on the U, and with the same U two codes differed by a quarter in one of our tests. Real carriers in such a crystal may hop as small polarons, which are left out.", "Coordinates of k are in the reciprocal axes of the conventional cell.", "The remaining notes are on the crystal's structure and ground state.", "The gap in r²SCAN+U may be too narrow, but a U on Mo or W can also open a gap in a crystal that is really a metal.", "The magnetic orders were compared without spin–orbit coupling, which is strong on W, and can change which is lowest.", "r²SCAN+U can choose the wrong magnetic order, or give one to a crystal that really has none.", "A U can give moments to a compound with one d electron that really has none, as it does the metal SrVO₃, and VO₂, whose ions really pair."], "caution": "Some of these results are doubtful; see the notes after them.", "values": {"electron_mass_mₑ": 28, "electron_masses_by_direction_mₑ": {"at 5° from b": 16, "at 8° from a": 26, "normal to the ab plane": "over 50"}, "electron_density_of_states_mass_mₑ": 9.4, "effective_density_of_conduction_states_at_300_K_per_cm3": 7.3e+20, "conduction_bottom_at": "zone-boundary point k = (0, 0, 0.5)", "distance_to_the_next_conduction_band_of_its_spin_eV": 0.01, "distance_to_the_conduction_bottom_of_the_other_spin_eV": 0.47, "hole_mass_mₑ": "over 50", "hole_masses_by_direction_mₑ": {"at 5° from a": 26, "at 15° from [011]": "over 50", "at 15° from the normal to the ac plane": "over 50"}, "hole_density_of_states_mass_mₑ": 15, "effective_density_of_valence_states_at_300_K_per_cm3": 1.5e+21, "valence_top_at": "zone-boundary point k = (0.5, 0, 0.5)", "distance_to_the_next_valence_band_of_its_spin_eV": 0.26, "distance_to_the_valence_top_of_the_other_spin_eV": 0.26}, "structure": {"cell": {"a": 5.718, "b": 5.644, "c": 7.815, "alpha": 70.68, "beta": 71.65, "gamma": 93.23}, "sites": [["Rb", "1a", 0, 0, 0], ["Rb", "1a", 0.3638, 0.3788, 0.4043], ["W", "1a", 0.7047, 0.6677, 0.7006], ["Cl", "1a", 0.4086, -0.017, 0.1964], ["F", "1a", -0.0144, 0.9175, 0.6435], ["F", "1a", 0.4114, 0.4339, 0.7591], ["F", "1a", 0.4919, 0.9126, 0.7022], ["F", "1a", 0.6623, 0.6151, 0.9631], ["F", "1a", 0.7773, 0.7012, 0.4375], ["F", "1a", 0.921, 0.423, 0.7028]], "relaxed_in": "r²SCAN+U (U = 3 eV on W)", "starting_structure": "a calculated one from the Alexandria database"}, "ground_state": {"method": "r²SCAN+U", "program": "dft", "energy_above_hull_meV_per_atom": 43, "magnetic_order": "ferromagnetic", "kind_of_order_is_decided_in_this_method": false}, "notes_on_the_results": {"notes": ["Electrons, whose edge lies at the zone-boundary point k = (0, 0, 0.5): 15.6 mₑ at 5° from b, 25.7 at 8° from a and 250 normal to the ab plane, with a harmonic mean of 28.0. Their density-of-states mass, that of one band with both spins which would hold as many carriers as all their valleys do, is 9.44 mₑ. At the edge's own wavevector, the next band of its spin lies 0.08 eV higher. Among the states within 0.1 eV of the edge, that vertical distance falls to about 0.01 eV. The other spin's edge lies about 0.47 eV higher.", "Holes, whose edge lies at the zone-boundary point k = (0.5, 0, 0.5): 26.1 mₑ at 5° from a, 68 at 15° from [011] and 390 at 15° from the normal to the ac plane, with a harmonic mean of 54. Their density-of-states mass, that of one band with both spins which would hold as many carriers as all their valleys do, is 15.3 mₑ. At the edge's own wavevector, the next band of its spin lies 0.38 eV lower. Among the states within 0.1 eV of the edge, that vertical distance falls to about 0.26 eV. The other spin's edge lies about 0.26 eV lower.", "The remaining notes are on the crystal's structure and ground state.", "The crystal's relaxation moved far from the starting structure.", "Started from a learned potential's guess instead, DFT relaxes the crystal into another form, with space group P1 and 22.33 Å³ per atom, which is 8 meV per atom lower, and which the energy above the hull doesn't count.", "The magnetic order is undecided, since the lowest states are too close to rank with confidence.", "The gap depends on the order: in r²SCAN+U and on the same k-points, another state, with opposed spins and no net moment, has a gap that is 0.05 eV wider."], "on_the_method": {"known_error": "We have no test on magnets or on bands as narrow as its electrons' and holes', whose masses depend strongly on the functional and the U, and whose real carriers often hop as small polarons."}}, "run_times": {"this_property": ["r²SCAN+U single point with band energies, 4 runs (10 atoms, 240 k-points, spin-polarised): from 50 s (bands at 320 k-points) to 73 s (bands at 141 k-points) on 16 vCPUs (Intel Xeon), summing to 3.9 min.", "BoltzTraP2, band interpolation and Boltzmann transport (10 atoms, 10 bands, 141 irreducible k-points): 5 s on 4 vCPUs (AMD EPYC).", "Together these used 62 vCPU-minutes."]}}